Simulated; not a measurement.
{"formula": "Ca3PdAu", "space_group": "P2_1/c", "property": "relaxed structure and formation energy", "method": {"name": "r²SCAN", "program": "dft", "known_error": "On alloys and other crystals with few anions or none in our tests, it missed measured formation enthalpies by 0.05 eV per atom and volumes by 1.5% on average. Its competing phases and elements may have used any of our builds. Put on one zero, their energies agreed within 0.13 meV per atom in nine of ten, but about one magnetic run in fifty ended in another state."}, "notes": ["A learned potential took the relaxation's first steps, and DFT finished it. No distortion of lower symmetry was looked for, except any that an order of spins or orbitals brings, so the crystal may be unstable against one.", "The values with spin–orbit coupling rest on a further run, with no atom moved. All the others leave it out.", "The hull is built from a list of measured and predicted phases of these elements, in the same method. Most of those were relaxed by a learned potential and then loosely by DFT, which in a few left the potential's cell as it was.", "In our tests the cohesive energies of 22 transition metals missed by 0.4 eV per atom on average, and a compound carries its elements' errors in proportion.", "The states at the Fermi level are averaged over about 0.1 eV.", "A label such as Ca1 counts that element's sites, in the structure's order.", "The formation energy is relative to fcc Ca, fcc Pd (ferromagnetic in r²SCAN, unlike the real metal; the moments lower that metal by about 10 meV per Pd atom) and fcc Au.", "Our list of phases has no other structure of this formula, so none was compared."], "values": {"formation_energy_eV_per_atom": -0.656, "energy_above_hull_meV_per_atom": 29, "cohesive_energy_eV_per_atom": 3.41, "band_gap_eV": 0.0, "states_at_fermi_level_per_eV_per_atom": 0.54, "unenhanced_sommerfeld_coefficient_mJ_per_K2_per_mol_of_atoms": 1.28, "density_g_per_cm3": 5.15, "volume_Å3_per_atom": 27.34, "magnetic_order": "none", "formation_energy_with_spin_orbit_eV_per_atom": -0.658, "band_gap_with_spin_orbit_eV": 0.0, "states_at_fermi_level_with_spin_orbit_per_eV_per_atom": 0.52, "dimensions_of_bonding": 3, "is_polar": false, "nearest_neighbours_Å": {"Pd–Pd": 2.84, "Ca–Pd": 2.88, "Ca–Au": 2.97}, "neighbours": {"Ca1": "4 Pd at 2.88 to 3.19 Å, 1 Au at 3.17 Å and 9 Ca at 3.42 to 4.00 Å", "Ca2": "3 Au (1 at 2.97, 1 at 3.01 and 1 at 3.11 Å), 2 Pd at 2.98 and 3.10 Å and 5 Ca at 3.55 to 3.84 Å", "Ca3": "1 Pd at 2.95 Å, 4 Au (3 at 3.13 to 3.17 and 1 at 3.60 Å) and 7 Ca at 3.68 to 3.98 Å", "Pd": "1 Pd at 2.84 Å and 7 Ca at 2.88 to 3.19 Å", "Au": "8 Ca (7 at 2.97 to 3.17 and 1 at 3.60 Å) and 1 Au at 3.36 Å"}, "lowest_mixture_of_other_formulas": [{"formula": "Ca3Au2", "space_group": "R-3", "share_of_atoms": 0.5, "formation_energy_eV_per_atom": -0.747, "structure_is_by_analogy": true}, {"formula": "Ca3Pd2", "space_group": "R-3", "share_of_atoms": 0.5, "formation_energy_eV_per_atom": -0.621, "structure_is_from": "the Materials Project"}], "energy_above_that_mixture_meV_per_atom": 29}, "structure": {"cell": {"a": 8.949, "b": 7.593, "c": 8.284, "beta": 103.78}, "sites": [["Ca", "4e", 0.0538, 0.0033, 0.2122], ["Ca", "4e", 0.2803, 0.6464, 0.0995], ["Ca", "4e", 0.3561, 0.1903, 0.9788], ["Pd", "4e", 0.06, 0.1736, 0.524], ["Au", "4e", 0.4163, 0.5431, 0.8]], "relaxed_in": "r²SCAN", "before_relaxation": {"source": "a calculated one from the Alexandria database", "space_group": "P2_1/c", "cell": {"a": 8.928, "b": 7.658, "c": 8.304, "beta": 102.69}, "sites": [["Ca", "4e", 0.0534, 0.0016, 0.2106], ["Ca", "4e", 0.2779, 0.6431, 0.0942], ["Ca", "4e", 0.3573, 0.1894, 0.9695], ["Pd", "4e", 0.0628, 0.1752, 0.524], ["Au", "4e", 0.4181, 0.5467, 0.7896]]}}, "notes_on_the_results": {"notes": ["The relaxed crystal is itself among the listed phases, one from Alexandria.", "No lower state came from starting with parallel spins."]}, "run_times": {"relaxation_and_ground_state": ["The learned potential PET-MAD, first guess at the structure, which DFT may not use (20 atoms): 13 s on 4 vCPUs (Intel Xeon).", "r²SCAN single point, 5 runs (20 atoms): from 11 s (60 k-points, light settings) to 22 s (60 k-points, spin-polarised, light settings) on 16 vCPUs (AMD EPYC), summing to 93 s.", "r²SCAN relaxation (20 atoms, 80 k-points, 6 steps): 28 s on 16 vCPUs (AMD EPYC).", "r²SCAN single point with band energies (20 atoms, 90 k-points, bands at 160 k-points): 50 s on 16 vCPUs (AMD EPYC).", "r²SCAN single point with density of states (20 atoms, 36 k-points, 288-point k-mesh for the density of states): 29 s on 16 vCPUs (AMD EPYC).", "r²SCAN+SOC single point with density of states (20 atoms, 36 k-points, 288-point k-mesh for the density of states): 99 s on 16 vCPUs (AMD EPYC).", "Together these used 81 vCPU-minutes."]}}